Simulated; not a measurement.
{"formula": "K2PdTeSe", "space_group": "Imm2", "property": "orbital make-up of the electronic states", "method": {"name": "r²SCAN+rVV10, with Löwdin's projections of the states", "program": "our DFT code", "known_error": "In our tests on 61 crystals, our DFT code and VASP agreed within 0.05 eV on a centre and 1 point on a share nine times in ten, but another choice of orbitals often changes a share by 10 to 60% of itself, and typically moves a centre by 0.1 eV, or by 0.3 for an early metal's d and 0.7 for a metal's p."}, "notes": ["Our DFT code projects the states on free atoms' orbitals, made orthogonal by Löwdin's method, and our own script averages over energy, so counts and shares are approximate.", "A shell's centre is the mean energy of the middle 80% of its filled states, over all its element's atoms, and its marks are the means around their 10% and 90% points. Its count includes its share of the bonds, so a formally empty shell has one too.", "Energies are from the valence-band top, and states are counted down to −12 eV, or −17 for K 3p, Te 5s, Te 5p and Se 4p. A shell may have gaps between its marks, so its centre is a mean and needn't be a level. Weight in a distant band can pull a mark far out, and the centre too.", "The shares of the highest filled and the lowest empty state are means over any states that are degenerate with them. Those within 0.3 eV can differ, since a flatter band nearby can outweigh that state.", "The rest of the states lies in shells that aren't named, such as most elements' outer s, or in no orbital, as between the atoms. Most metals' empty p shells aren't projected on, so their neighbours' counts and shares take in part of that weight.", "These states are calculated without spin–orbit coupling, which would split Se 4p and Te 5p.", "The remaining notes are on the crystal's structure and ground state.", "Without spin–orbit coupling, a narrow gap in r²SCAN+rVV10 of a compound of Sb, Te, Hg or Tl can be too wide as well as too narrow.", "With spin–orbit coupling a gap in r²SCAN+rVV10 is usually too narrow, so it needn't be nearer the real one than the gap without."], "structure": {"cell": {"a": 3.868, "b": 9.914, "c": 7.62}, "sites": [["K", "4d", 0, 0.1971, 0], ["Pd", "2a", 0, 0, 0.4733], ["Te", "2b", 0, 0.5, 0.2066], ["Se", "2b", 0, 0.5, 0.7603]], "relaxed_in": "r²SCAN+rVV10", "starting_structure": "a calculated one from the Open Quantum Materials Database"}, "values": {"filled_shells": {"K 3p": {"electrons_per_atom": 6.0, "centre_eV": -13.97, "lower_mark_eV": -14.1, "upper_mark_eV": -13.9}, "Pd 4d": {"electrons_per_atom": 9.2, "centre_eV": -2.25, "lower_mark_eV": -4.0, "upper_mark_eV": -0.8}, "Te 5s": {"electrons_per_atom": 1.8, "centre_eV": -10.56, "lower_mark_eV": -10.9, "upper_mark_eV": -8.7}, "Te 5p": {"electrons_per_atom": 4.7, "centre_eV": -1.97, "lower_mark_eV": -4.1, "upper_mark_eV": -0.4}, "Se 4p": {"electrons_per_atom": 4.9, "centre_eV": -1.98, "lower_mark_eV": -4.0, "upper_mark_eV": -0.4}}, "shares_within_0.3_eV_of_the_valence_band_top_percent": {"Se 4p": 35, "Te 5p": 33, "Pd 4d": 28, "the rest": 4}, "shares_within_0.3_eV_of_the_conduction_band_bottom_percent": {"Pd 4d": 33, "Te 5p": 26, "Se 4p": 22, "Te 5s": 4, "the rest": 15}, "shares_of_the_highest_filled_state_percent": {"Se 4p": 54, "Te 5p": 42, "Pd 4d": 1, "the rest": 2}, "shares_of_the_lowest_empty_state_percent": {"Pd 4d": 34, "Te 5p": 23, "Se 4p": 20, "Te 5s": 5, "the rest": 18}}, "ground_state": {"method": "r²SCAN+rVV10", "program": "our DFT code", "energy_above_hull_meV_per_atom": 14, "magnetic_order": "none"}, "notes_on_the_results": {"notes": ["The highest energy at which K 3p holds most of the states is −13.82 eV, and the next band begins 1.20 eV above that."]}, "run_times": {"this_property": ["Our DFT code, r²SCAN+rVV10 single point with density of states (5 atoms, 7×7×7 k-mesh, 16×16×16 k-mesh for the density of states): 42 s on 16 vCPUs (Intel Xeon)."]}}